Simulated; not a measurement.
{"material": "amorphous SiO₂/largely crystalline HfO₂ with an oxide layer of 50% Be and 50% C, at 3.6×10¹⁴ cations/cm²", "family": "thinner and thicker dipole layers between amorphous silica and largely crystalline hafnia", "design": {"dopant": "Be", "codopant": "C", "share": 50, "cations": 4}, "added_cations_1e14_per_cm2": {"Be": 1.81, "C": 1.81}, "method": "Learned potentials made this structure. NEP89 quenched the two films, and PET-MAD relaxed them, and then, with every mass set to 25 u, melted the middle of the stack at 5000 K, held it at 3200 K for 4.5 ps, cooled it to 1400 K in 9 ps and then to 100 K, and relaxed it. r²SCAN at 500 eV (PAW, Γ point, dipole correction) then relaxed it for up to 12 steps, towards 0.12 eV/Å. Atoms tagged 0 stayed where the potentials put them, and those tagged 2 moved as one body. The undoped stacks' and crystalline oxides' values were calculated beforehand in the DFT code, with the same PAW files. A threshold shift is the vacuum step of a blank, which is the same stack with a layer of HfO₂, less this stack's. In trials with C alone, at eight cations a cell, no chain of bonds joined the silica to the hafnia in 12 of 16 cells. The shift of such a cell is that of two separate faces with the oxide between them, and not of a bonded gate stack. About half of the carbon was free CO₂. The blank's layer has as many cations as this one. What HSE06 adds to the blank is taken from a blank with eight. No cell was tested for whether bonds still join the silica to the hafnia.", "check_against_measurements": "At this dose the method failed its check. With La, Al and Y, mean shifts from the blank were 0.165 V off, where predicting no shift gives 0.166, though the three came out in the measured order. From the stack with no layer, which wasn't the check's zero, they were 0.05 V off. The measured values were interpolated or scaled from other doses, and the other elements and quantities are unchecked at this one. No measured shift was compared for Be. No measured shift was compared for C.", "limits": "There is no silicon channel, gate metal or fixed charge, and the layer was put at the interface by hand. The potentials have no explicit long-range electrostatics. PET-MAD's energies favour large dipoles more than r²SCAN's do, so it probably exaggerates differences between layers. The slab's free faces can set its gap. The melt's height is fixed by an assumed volume for each oxide, which the added thickness mostly repeats.", "note": "This is one small glass. Its step scatters from glass to glass by 0.6 to 1.2 V, depending on the layer, so only the mean of many is a prediction. A state's shares are as the DFT code divides it among the atoms, and another division would give other shares.", "zero_of_the_shifts": "The blank only adds HfO₂ to HfO₂, which should shift nothing, yet its vacuum step lies 0.21 ± 0.05 V from that of the stack with no layer, for an unknown cause. So the zero of these shifts is unsure by about that much, and those from the blank were mostly more negative than the measured ones. This layer's mean shift is negative from the blank and positive from the stack with no layer, so the calculation doesn't show which way it moves a threshold.", "threshold_shift_of_all_cells_V": {"mean": -0.078, "standard_error": 0.097, "cells": 120, "mean_from_the_stack_with_no_layer": 0.145}, "r2SCAN": {"vacuum_step_hafnia_less_silica_eV": 0.356, "slab_gap_eV": 3.125, "highest_filled_state_shares": {"O": 0.91, "Si": 0.01, "Hf": 0.03, "C": 0.0, "Be": 0.05}, "lowest_empty_state_shares": {"O": 0.6, "Si": 0.38, "Hf": 0.0, "C": 0.02, "Be": 0.0}, "threshold_shift_V": -1.778, "largest_force_left_eV_per_angstrom": 0.081, "dopants": {"Be": {"effective_coordination_number": 2.5, "oxygen_bond_angstrom": 1.504, "share_of_its_oxygens_on_Si": 0.25, "share_of_its_oxygens_on_Hf": 0.25}, "C": {"effective_coordination_number": 2.48, "oxygen_bond_angstrom": 1.213, "share_of_its_oxygens_on_Si": 0.4, "share_of_its_oxygens_on_Hf": 0.2}}, "Si_O_Si_bridges": 42, "oxygens_on_one_Si": 12, "O_O_bonds": 0}, "HSE06_on_that_structure": {"vacuum_step_hafnia_less_silica_eV": 0.295, "slab_gap_eV": 4.056}, "structure_from_the_learned_potentials": {"cell_angstrom": [10.5, 10.5, 28.0], "elements": "O Si Si Si O O O Si O O O O O O O Si O O Si Si O O Si O O Si O O Si O Si O Si O Si O O O Si O O O O O Si Si O O O Si O O O O Si O O Si O O O O O Si O Si O Si Si Si O O O O Hf O O O Hf Hf O Hf O Hf Hf O O Hf O O O O Hf O O O O Hf Hf O O O Hf O O Hf O O O O Hf O Hf Hf O O Hf Hf Hf O O O O O O O O O Hf O O Hf Hf Hf Hf O O O O Hf O O O O C O O C Be O O O O Be", "tags": "0001010110010101001110110111000101111000000100001001010101111010110001011212121111122222121211121222222211212221121212112122121111212212112221111111111111", "positions_angstrom": [[7.743, 0.365, 5.676], [9.655, 6.299, 8.295], [7.18, 1.645, 6.552], [8.754, 6.522, 11.311], [1.966, 5.513, 5.879], [2.678, 4.003, 9.772], [10.245, 7.582, 7.51], [2.331, 9.338, 10.461], [2.876, 0.353, 10.886], [6.762, 8.245, 5.482], [7.498, 1.3, 8.13], [0.86, 9.285, 11.144], [8.402, 5.485, 7.645], [5.202, 3.798, 14.188], [0.429, 5.288, 8.217], [0.162, 10.029, 12.428], [3.124, 0.401, 6.903], [3.268, 7.054, 7.641], [4.064, 9.551, 15.523], [2.674, 4.306, 11.353], [7.926, 5.242, 11.643], [9.973, 4.476, 5.925], [4.285, 6.89, 11.255], [5.337, 7.404, 12.344], [5.882, 6.712, 7.469], [0.62, 5.774, 13.023], [7.999, 7.958, 11.432], [7.294, 10.187, 10.206], [1.796, 0.036, 7.773], [5.55, 1.588, 6.352], [4.544, 6.226, 8.228], [7.414, 2.951, 10.421], [3.195, 3.532, 8.319], [9.333, 6.641, 9.791], [9.748, 5.325, 15.414], [1.07, 0.874, 12.739], [10.437, 4.722, 14.076], [1.057, 1.199, 8.667], [6.973, 10.341, 8.678], [4.412, 6.795, 5.343], [4.245, 4.676, 7.845], [9.366, 8.758, 5.491], [4.045, 2.17, 8.428], [3.745, 5.434, 11.791], [7.913, 9.271, 6.071], [8.308, 4.665, 6.247], [7.144, 5.593, 5.444], [2.264, 9.379, 8.818], [9.702, 2.294, 9.009], [2.872, 6.86, 6.063], [5.365, 10.351, 8.32], [4.838, 6.545, 9.774], [7.734, 9.245, 7.72], [3.179, 8.082, 10.999], [6.051, 6.814, 5.858], [2.873, 2.804, 12.026], [7.751, 3.126, 6.221], [7.816, 9.528, 11.608], [5.208, 8.927, 16.584], [6.689, 9.67, 12.733], [1.594, 6.706, 13.921], [1.903, 3.441, 7.307], [10.04, 6.709, 12.3], [0.908, 4.65, 6.784], [1.264, 4.849, 11.86], [5.886, 8.464, 13.468], [0.64, 10.018, 6.802], [0.274, 8.526, 6.311], [4.538, 0.976, 7.47], [2.003, 1.517, 11.601], [1.712, 7.989, 5.673], [9.157, 10.367, 11.97], [5.827, 5.79, 16.849], [2.132, 5.798, 20.836], [10.161, 2.248, 18.357], [10.105, 2.303, 20.63], [8.017, 9.12, 17.432], [2.133, 9.299, 20.839], [7.458, 0.736, 17.222], [4.62, 5.614, 18.53], [6.078, 0.436, 18.77], [9.976, 5.716, 18.54], [0.903, 4.104, 18.978], [3.598, 9.297, 22.236], [6.263, 0.554, 21.134], [7.378, 2.305, 20.837], [4.85, 5.803, 20.652], [6.263, 7.552, 21.135], [9.218, 1.916, 16.581], [4.893, 0.551, 22.609], [6.705, 7.739, 14.667], [7.708, 4.054, 22.653], [9.827, 9.405, 18.503], [6.189, 4.313, 19.069], [0.272, 5.093, 16.692], [7.375, 9.304, 20.84], [0.171, 9.255, 13.808], [3.598, 2.297, 22.236], [8.855, 2.302, 22.217], [10.147, 7.553, 22.584], [7.707, 0.555, 22.652], [10.104, 5.802, 20.629], [3.597, 5.797, 22.234], [4.85, 9.303, 20.653], [0.231, 7.566, 18.892], [1.984, 0.235, 17.083], [2.45, 7.547, 22.653], [0.768, 0.457, 18.909], [2.45, 4.048, 22.652], [4.894, 7.549, 22.61], [1.018, 0.548, 21.117], [2.598, 8.868, 15.77], [0.805, 8.085, 15.165], [1.018, 4.047, 21.115], [3.075, 9.858, 18.404], [2.45, 0.547, 22.657], [7.257, 4.359, 17.443], [8.855, 5.801, 22.217], [2.198, 4.186, 17.386], [2.874, 6.07, 17.67], [10.148, 4.049, 22.585], [0.346, 9.501, 16.757], [10.146, 0.552, 22.585], [4.894, 4.051, 22.611], [5.779, 7.554, 18.856], [4.851, 2.304, 20.654], [7.417, 0.552, 15.252], [3.704, 0.562, 15.958], [4.908, 9.392, 18.6], [8.267, 6.312, 17.678], [2.133, 2.296, 20.839], [6.916, 7.562, 16.638], [1.018, 7.548, 21.115], [8.854, 9.302, 22.217], [7.978, 2.416, 14.893], [7.377, 5.803, 20.838], [8.382, 4.48, 15.603], [8.893, 3.898, 18.554], [7.708, 7.552, 22.651], [6.263, 4.053, 21.135], [10.103, 9.302, 20.63], [1.42, 2.219, 17.124], [8.809, 0.71, 18.751], [6.695, 2.648, 16.579], [4.195, 3.908, 14.72], [9.635, 6.946, 15.396], [3.824, 3.784, 18.254], [0.287, 1.891, 9.441], [7.711, 3.69, 11.724], [0.723, 2.143, 10.623], [7.838, 2.918, 13.083], [4.562, 9.221, 14.041], [3.159, 4.032, 15.245], [8.161, 2.368, 9.4]]}, "structure_after_r2SCAN": {"cell_angstrom": [10.5, 10.5, 28.0], "elements": "O Si Si Si O O O Si O O O O O O O Si O O Si Si O O Si O O Si O O Si O Si O Si O Si O O O Si O O O O O Si Si O O O Si O O O O Si O O Si O O O O O Si O Si O Si Si Si O O O O Hf O O O Hf Hf O Hf O Hf Hf O O Hf O O O O Hf O O O O Hf Hf O O O Hf O O Hf O O O O Hf O Hf Hf O O Hf Hf Hf O O O O O O O O O Hf O O Hf Hf Hf Hf O O O O Hf O O O O C O O C Be O O O O Be", "tags": "0001010110010101001110110111000101111000000100001001010101111010110001011212121111122222121211121222222211212221121212112122121111212212112221111111111111", "positions_angstrom": [[7.743, 0.365, 5.676], [9.655, 6.299, 8.295], [7.18, 1.645, 6.552], [8.658, 6.54, 11.27], [1.966, 5.513, 5.879], [2.6, 3.953, 9.764], [10.245, 7.582, 7.51], [2.181, 9.312, 10.456], [2.764, 0.29, 10.939], [6.762, 8.245, 5.482], [7.498, 1.3, 8.13], [0.665, 9.336, 11.041], [8.402, 5.485, 7.645], [4.748, 3.184, 14.157], [0.429, 5.288, 8.217], [0.029, 9.952, 12.432], [3.124, 0.401, 6.903], [3.268, 7.054, 7.641], [3.54, 9.741, 15.323], [2.512, 4.244, 11.358], [7.816, 5.262, 11.578], [9.973, 4.476, 5.925], [4.085, 6.86, 11.232], [5.078, 7.449, 12.322], [5.882, 6.712, 7.469], [0.35, 5.631, 13.039], [7.861, 7.943, 11.441], [7.3, 10.19, 10.198], [1.796, 0.036, 7.773], [5.55, 1.588, 6.352], [4.544, 6.226, 8.228], [7.346, 3.035, 10.261], [3.195, 3.532, 8.319], [9.256, 6.695, 9.753], [9.105, 5.35, 15.198], [0.918, 0.81, 12.759], [9.885, 4.664, 13.937], [1.057, 1.199, 8.667], [6.973, 10.341, 8.678], [4.412, 6.795, 5.343], [4.245, 4.676, 7.845], [9.366, 8.758, 5.491], [4.045, 2.17, 8.428], [3.549, 5.411, 11.759], [7.913, 9.271, 6.071], [8.308, 4.665, 6.247], [7.144, 5.593, 5.444], [2.264, 9.379, 8.818], [9.695, 2.291, 8.945], [2.872, 6.86, 6.063], [5.365, 10.351, 8.32], [4.748, 6.546, 9.783], [7.734, 9.245, 7.72], [2.932, 7.992, 10.96], [6.051, 6.814, 5.858], [2.748, 2.746, 12.027], [7.751, 3.126, 6.221], [7.653, 9.504, 11.648], [4.714, 9.333, 16.451], [6.409, 9.677, 12.635], [1.293, 6.429, 14.079], [1.903, 3.441, 7.307], [9.982, 6.69, 12.198], [0.908, 4.65, 6.784], [1.086, 4.698, 11.918], [5.498, 8.584, 13.422], [0.64, 10.018, 6.802], [0.274, 8.526, 6.311], [4.538, 0.976, 7.47], [1.88, 1.449, 11.648], [1.712, 7.989, 5.673], [8.986, 10.291, 12.128], [5.109, 5.858, 16.682], [1.365, 5.884, 20.657], [9.426, 2.328, 18.162], [9.338, 2.389, 20.45], [7.402, 9.188, 17.306], [1.366, 9.385, 20.66], [6.725, 0.775, 17.062], [3.868, 5.696, 18.336], [5.391, 0.522, 18.672], [9.274, 5.781, 18.369], [0.192, 4.179, 18.789], [2.831, 9.383, 22.057], [5.496, 0.64, 20.955], [6.611, 2.391, 20.658], [4.083, 5.889, 20.473], [5.496, 7.638, 20.956], [8.499, 1.977, 16.37], [4.126, 0.637, 22.43], [6.186, 7.864, 14.683], [6.942, 4.14, 22.474], [9.192, 9.491, 18.31], [5.443, 4.432, 18.88], [-0.45, 5.106, 16.54], [6.608, 9.39, 20.66], [0.181, 9.057, 13.718], [2.831, 2.383, 22.057], [8.088, 2.388, 22.038], [9.38, 7.639, 22.405], [6.94, 0.641, 22.473], [9.337, 5.888, 20.45], [2.83, 5.883, 22.055], [4.083, 9.389, 20.474], [-0.446, 7.633, 18.719], [1.304, 0.368, 16.827], [1.683, 7.633, 22.474], [0.051, 0.556, 18.696], [1.683, 4.134, 22.473], [4.127, 7.635, 22.431], [0.251, 0.634, 20.938], [2.231, 8.853, 15.704], [0.49, 7.908, 15.211], [0.251, 4.133, 20.936], [2.412, 10.195, 18.22], [1.683, 0.633, 22.478], [6.546, 4.443, 17.28], [8.088, 5.887, 22.038], [1.477, 4.233, 17.18], [2.15, 6.139, 17.339], [9.382, 4.135, 22.406], [-0.19, 9.479, 16.582], [9.379, 0.638, 22.406], [4.127, 4.137, 22.432], [5.019, 7.667, 18.612], [4.084, 2.39, 20.474], [6.651, 0.65, 15.075], [2.955, 0.724, 15.582], [4.168, 9.552, 18.453], [7.585, 6.404, 17.501], [1.366, 2.382, 20.66], [6.198, 7.66, 16.648], [0.251, 7.634, 20.936], [8.087, 9.388, 22.038], [7.259, 2.489, 14.737], [6.61, 5.889, 20.659], [7.691, 4.571, 15.398], [8.173, 3.985, 18.386], [6.941, 7.638, 22.472], [5.496, 4.139, 20.956], [9.336, 9.388, 20.45], [0.685, 2.303, 16.892], [8.105, 0.795, 18.555], [5.986, 2.7, 16.534], [3.761, 3.427, 14.702], [9.171, 6.966, 15.131], [3.027, 3.89, 18.197], [0.256, 1.867, 9.424], [7.545, 3.725, 11.6], [0.623, 2.073, 10.63], [7.514, 2.906, 12.914], [4.138, 9.375, 13.87], [2.745, 3.725, 15.188], [8.161, 2.399, 9.336]]}, "run_times": ["melt and quench of 2 cells with the learned potential PET-MAD, 64 runs (154 atoms): 2,190 to 4,213 s each on 4 vCPUs (AMD EPYC, Intel Xeon).", "r²SCAN relaxation, 121 runs (154 atoms): 111 to 4,008 s each on 16 vCPUs (AMD EPYC, Intel Xeon).", "HSE06 single point, 4 runs (154 atoms): 328 to 388 s each on 16 vCPUs (AMD EPYC)."]}